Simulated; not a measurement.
{"film": "Ir", "face": "Ir(111)", "precursor": "Ir(MeCp)(cod)", "co_reactants": ["(CH3)3CNH2"], "abbreviations": {"MeCpH": "1-methylcyclopentadiene, C6H8", "MeCp": "methylcyclopentadienyl, C6H7", "cod": "1,5-cyclooctadiene, C8H12"}, "about": "A calculated cycle of thermal atomic layer deposition (ALD), in growth on one face of the film itself, so it says nothing of nucleation on another material. Its values are calculated, and use a measurement only where they say so. The precursor and the process may never have been tried, and volatility wasn't calculated. * marks an adsorbed species, (g) a gas and (s) a solid. Formulas show which atoms are joined, and no multiple bonds.", "caveat": "In rev-vdW-DF2's tests of this slab with Cl, CO and an adatom, a finer k-mesh than the energies' moved an energy of adsorption by up to 0.02 eV (1.0%), a wider cell (where the site was the same) by 0.05 eV (2.3%), and more held layers by 0.06 eV (2.9%), where the percentages are of those energies' mean size.", "series": ["Thermal ALD on Ir(111) with (CH3)3CNH2, in which the metal's precursor changes", "Thermal ALD on Ir(111) from Ir(MeCp)(cod), in which the co-reactant changes", "Thermal ALD from Ir(MeCp)(cod) and (CH3)3CNH2, in which the film or its face changes"], "conditions": "Ir(MeCp)(cod) at 10 Pa for 2 s, then (CH3)3CNH2 at 100 Pa for 10 s, each followed by 5 s in vacuum.", "method": {"slab": "The slab was cut from the crystal at rev-vdW-DF2's lattice (a = 3.859 Å), and is 11.1 Å thick, with its lowest 67% of atoms held.", "dft": "Plane-wave PAW DFT in our DFT code. Each adsorbed fragment and each step was calculated alone on a slab about 11 to 14 Å wide. Learned potentials proposed poses and paths, and rev-vdW-DF2 gave the structures and the adsorbates' harmonic vibrations. r²SCAN+rVV10, optB88-vdW and RPBE are single points on those. optB88-vdW is close kin to rev-vdW-DF2, so their agreement shows little. RPBE has no dispersion, and can leave a molecule unbound on those structures, which acts as a false barrier to its landing, so its kinetics means little for bulky precursors.", "network": "The steps were listed by rule: the loss of each ligand, the scissions of small fragments, chosen transfers of H and of ligands, and the ways to volatile products. A step outside that list may be faster. A metal complex or silane that any of our cycles doses is taken only in the pose in which it lands, even where a step makes it on the face. Some have a form that is lower by 0.2 to about 2 eV, so such a step can be far too slow. A larger ligand breaks down only by the one or two routes that a rough search with the learned potential PET-MAD found easiest, and takes H in one order. That choice matters: for one Ru precursor, adding other cycles' carbon fragments cut the growth 7 to 600 times, and the precursor's own deposition thousands of times.", "rates": "Harmonic transition-state theory, on the adsorbates' own modes less a saddle's lowest, with those under 50 cm⁻¹ raised to that, and ideal gases with their full entropy. There's no tunnelling, and equivalent paths count once. Diffusion and a molecule's landing in its adsorbed state are assumed to have no barrier. An atom joins or leaves a solid, with no barrier, as a bare adatom. On a flat face a lone one usually lies well above the solid, so the last ligand may leave more easily at a real step or island. A metal atom can also do so with one of the face's O, as at a kink, and in a further run with one halogen. Either can give etching, which may or may not be real. Where DFT's layers of a compound film's own elements, or of Al or Zn, gather into islands, atoms also pass straight between those and the solids, which can speed etching as well as growth, though a step's values are a lone adatom's. Other atoms first have to leave theirs.", "simulation": "Our own mean-field rate equations, with 15 sites a nm² and nothing fitted to measurements, ran from the clean face for up to 100 cycles. Residues can go on building up for thousands, so even a growth that isn't marked as still changing may later fall, or stop. By-products never return, one with a metal, Si or B but no C or H leaves no faster than its vapour pressure in that functional allows (where it isn't also a reactant, and the calculated solids and 100 Pa of O2 can make it up; RPBE's is often many powers of ten above the others', and can give false etching), and the face keeps its structure. In a cycle, residues stay on top and block the face, and a solid that their chemical potentials favour is only noted. The precursor was also run by itself, on the steps that all its cycles on this face share, and once more with its metal's carbides, nitrides, oxides and phosphides free to grow and one atomic layer of the film within reach. Any carbon of its own can also become graphite, with no barrier, in a third such run, and in no other. In those three its own O, and its N except on a nitride, are crowded as its other fragments are. No other solid has a surface of its own, so the model can miss the growth of an oxide that ends a real window. The cycles ended sooner only where they repeated exactly, or were very slow to integrate. Any others are marked as still changing if their deposit varied by over 5% plus 0.005 atoms a nm² in the last 30, unless they swing. A swing's mean can depend on the time steps. Bare foreign adatoms that are under 1e-20 a site name no solid, unless the face also holds islands of them, or bare carbon chains.", "crowding": "A fragment's binding weakens as in DFT's layers of it, or of one with the same two or more atoms other than H, and steeply beyond the densest, which a small cell can make too sharp for a large ligand. Any other, and NH3, is raised by the layer's spreading pressure times its van der Waals footprint, and if it's volatile by at most its binding. Any attraction in DFT's layers is left out, unless single atoms gather into islands. A gas with a calculated vapour pressure counts as volatile above 1e-4 Pa, a sharp switch that can itself start or stop the growth. Only this cycle's own layers lend their curves, so another cycle on this face may crowd the same fragment differently. A molecule that may lie on top of the layer takes almost no room, so one that evaporates slowly can pile up past a layer. A metal complex's saddle is raised as its reactants are, and any other by the mean of its two sides. There are no hydrogen bonds between unlike species, so NH3 and H2O are hindered too much. In 5678 of our rev-vdW-DF2 calculations of a fragment or a saddle in a layer of another, made after this rule was chosen, the mean rise was 0.52 eV, and 0.80 eV by this rule, whose mean error was 0.50 eV (77% of the rises' mean size). 40% of those layers were of O, CO, Cl or F, and 75% on pure metals. A full layer can jam, since a step's products need their whole size in it, which can give a false lack of growth. Growth can be very sensitive to those sizes: making one residue 7% smaller cut one cycle's a hundredfold, and giving fragments that differ only in H their own sizes, in place of one, moved some onsets by over 200 K, in several functionals alike. The model also assumes that H crowds only H, that bare metal atoms crowd only each other, that a co-reactant's own O, N, halogen, Si, B, Al or Zn species crowd only each other (but for O beside a halide or oxide precursor), and that all the rest crowd each other. In DFT's layers those groups do crowd each other. The assumption stands in for a real layer's defects and for reactions on top of it, so the groups' amounts can add up to more than a real face holds. One further run has a single group. Where a layer was calculated in two cells, and its lone fragment binds more strongly in the wider one than in the narrower, that gain counts as part of the crowding here, also for the fragments that take its curve, and so isn't in the printed steps."}, "checks_against_measurements": ["This model missed our pass mark against published processes (70% of each outcome right, and temperatures within 50 K, better than guessing their median and 75% in order). So did an earlier version, whose cases guided its changes. It ran at its own doses, on flat faces, and is fitted to no case, but wasn't built blind to any. Growth counted, self-limited or not, at any temperature that the paper tried, unless one foreign solid stayed favoured. The figures are rev-vdW-DF2's. Its new cases are too few for a pass. Of 6 processes that grew the metal, it grew it in 3, but all of those are just old cases with one more dose. In 6 that grew an oxide or a nitride, it grew no metal, but nothing else either. For 7 precursors, its temperatures of decomposition were a mean 219 K from the published ones (42% of the absolute temperature; +162 K with its sign), or 120 K (23%; +40 K) if their carbon can become graphite, against 85 K for guessing their median. Many of the published ones are only upper bounds, and one is disputed. On the old cases, which are no test of the changes, it grew the metal in 19 of the 24 that did (RPBE in 4, and rev-vdW-DF2 in 2 if every adsorbate crowds every other), and wrongly in 3 of the 11 that didn't. It was off by 78 K (16%; +58 K) in 18 lowest reported temperatures of growth, against 47 K for guessing, and by 267 K (50%; +255 K) in 8 of decomposition, or 126 K (24%; +37 K) with graphite, against 86 K. Temperatures outside 50 to 650 °C count as those ends, and without graphite 9 of the 15 precursors didn't decompose below 650 °C. Most of the processes that grew the metal burn the ligands of Ru, Rh or Ir, and none confirms the model's growth from a chloride, or of a silicide or an aluminide.", "Against the tabulated enthalpies of 26 whole reactions of 12 precursors (halides, carbonyls and RuO₄), for each molecule of precursor, the mean absolute error was 1.57 eV (47% of the mean size) in rev-vdW-DF2, 1.59 (47%) in r²SCAN+rVV10, 1.94 (57%) in optB88-vdW and 1.76 (52%) in RPBE. Every one was too far uphill in every method, so the methods' spread doesn't show this error. VASP repeated three of them in all but RPBE, and was a further 0.05 to 0.36 eV uphill (2% to 13% of the error). In rev-vdW-DF2, 93 differences between them of over 0.3 eV (5.1 on average) were 15% off, and 95% had the right sign. So rev-vdW-DF2 missed our pass mark (0.5 eV and 15%). For 3 that burn two precursors' ligands, the mean absolute error was 5.53 eV (8.9% of the mean size) in rev-vdW-DF2, 4.46 (7.1%) in r²SCAN+rVV10, 5.67 (9.1%) in optB88-vdW and 4.88 (7.8%) in RPBE. So rev-vdW-DF2 missed our pass mark (the same).", "Against 15 barriers of small molecules on Ru, Rh, Ir and NiAl, derived from measurements (three are those of functionals that match molecular beams, one of them RPBE), the mean absolute error was 0.41 eV (46% of the mean size) in rev-vdW-DF2, 0.50 (55%) in r²SCAN+rVV10, 0.35 (39%) in optB88-vdW and 0.16 (18%) in RPBE. On average rev-vdW-DF2 put the 7 from the gas 0.56 eV (77%) too low, the 5 splittings on the surface 0.29 eV (31%) too low and the 3 recombinations 0.28 eV (22%) too high. In rev-vdW-DF2, 29 differences between them of over 0.2 eV (0.87 on average) were 58% off, and 86% had the right sign. So rev-vdW-DF2 missed our pass mark (0.2 eV and 25%, with differences under 50% off and 85% right in sign). RPBE met it. Trends between faces are barely tested. No measured case had a halogen, a precursor or a large ligand, or was on Mo or a silicide.", "Against 9 binding energies of H, O and small molecules on Ru, Rh and Ir, derived from measurements, the mean absolute error was 0.33 eV (29% of the mean size) in rev-vdW-DF2, 0.49 (43%) in r²SCAN+rVV10, 0.33 (29%) in optB88-vdW and 0.29 (25%) in RPBE. In rev-vdW-DF2, all of them were too strong. RPBE's error is mostly that of NH₃ and two alkanes, which it binds too weakly or not at all. In rev-vdW-DF2, 7 differences between them of over 0.2 eV (0.61 on average) were 25% off, and 100% had the right sign. So rev-vdW-DF2 missed our pass mark (0.2 eV and 25%, with differences under 50% off and 85% right in sign). Trends between faces are barely tested. No measured case had a halogen, a precursor or a large ligand, or was on Mo or a compound."], "this_network": {"fragments": 105, "steps": {"with a saddle": 146, "with no saddle on their lowest proposed path": 1, "with an estimated top": 3}, "layers": 13}, "how_steps_are_given": "Each functional's list is the reaction energy and the barrier (electronic, in eV), and log10 of the rate constant per second at 200, 300 and 400 °C. All are for the bare face, and count from reactants that lie apart, so crowding changes them. A rate is the constant times each reactant's coverage, and a landing's is for one site at its dose's pressure. The bonds and the prefactor are rev-vdW-DF2's, and the prefactor goes with the electronic barrier at 300 °C. The lists of fastest steps rank only scissions, chosen transfers and desorption, and not additions or most other reverse steps, which may be faster.", "cycle": {"simulation": "rev-vdW-DF2's at 400 °C", "outcome": "no growth of Ir, with solid C favoured", "route": "A closed route for one unit of film, which doesn't run at any useful rate. It's pieced together from the commonest steps in any of that simulation's cycles, with a preference for taking up a co-reactant and for ordinary by-products.", "net": {"reaction": "Ir(MeCp)(cod)(g) + 4/11 (CH3)3CNH2(g) → Ir(s) + 1.886 cod(g) + 4/11 HCN(g)", "electronic energy, and free energy at 200, 300 and 400 °C with each gas at 1 bar, in eV": {"rev-vdW-DF2": [0.87, 0.11, -0.04, -0.2], "r²SCAN+rVV10": [1.02, 0.26, 0.1, -0.05], "optB88-vdW": [0.72, -0.04, -0.19, -0.35], "RPBE": [0.64, -0.12, -0.28, -0.43]}, "agreement": "The functionals disagree on the sign at 300 °C, where they differ by up to 0.38 eV, or 249% of its mean size.", "by_other_methods": {"about": "Enthalpy at 298 K, partly from measurement. The gases and the solid's free atoms are in each method, in Gaussians, with rev-vdW-DF2's vibrations. The atoms condense by their elements' measured enthalpies of sublimation (CRC Handbook, 2000), and a compound forms from its elements in rev-vdW-DF2. It has no spin–orbit coupling, whose lowering of a heavy atom would put deposition further downhill. No rate or simulation uses it. Against the tabulated enthalpies of 12 reductions of gaseous halides and oxides by H₂, the mean absolute error was 0.46 eV (20% of the mean size) in ωB97M-V, 0.55 (23%) in ωB97M(2) and 0.35 (15%) in CCSD(T). So ωB97M-V missed our pass mark (0.5 eV and 15%). On the 26 reactions by which the slabs' methods were checked, the mean absolute error was 0.72 eV (21% of the mean size) in ωB97M-V, 0.85 (25%) in ωB97M(2) and 0.32 (9.4%) in CCSD(T). On the 3 that burn ligands, the mean absolute error was 1.68 eV (2.7% of the mean size) in ωB97M-V, 1.68 (2.7%) in ωB97M(2) and 0.32 (2.1%) in CCSD(T) (on the 1 that gave a value). No scored case had Rh or Ir.", "enthalpy_at_25_°C_eV": {"CCSD(T)": 1.29, "ωB97M-V": 1.06, "ωB97M(2)": 1.94}}}, "doses": [{"dose": "Ir(MeCp)(cod)", "sum": "Ir(MeCp)(cod)(g) + 0.8864 CCH2CH2CCCHCHC* + 4/11 CH3C(C)C* + 25/22 H* → Ir(s) + 1.886 cod(g) + 4/11 CCHCHCHC* + 31/22 CCHCHC*", "steps": [{"step": "Ir(MeCp)(cod)(g) → Ir(MeCp)(cod)*", "rev-vdW-DF2": [-1.29, 0.0, 3.6, 3.6, 3.5], "r²SCAN+rVV10": [-1.65, 0.0, 3.6, 3.6, 3.5], "optB88-vdW": [-1.37, 0.0, 3.6, 3.6, 3.5], "RPBE": [0.44, 0.44, -6.0, -5.1, -4.5]}, {"step": "Ir(MeCp)(cod)* → Ir(cyclo[CCH2CH2CHCHCH2CH2CH])(MeCp)* + H*", "note": "Its lowest proposed path had no saddle. Any further barrier is the height of a pose on that path over the lowest one.", "rev-vdW-DF2": [-2.64, 10.0, 10.4, 10.7], "r²SCAN+rVV10": [-3.0, 0.13, 12.0, 12.0, 12.1], "optB88-vdW": [-2.48, 0.55, 7.5, 8.3, 8.9], "RPBE": [-1.18, 1.57, -3.4, -0.6, 1.3], "log10_prefactor": 13.1}, {"step": "Ir(cyclo[CCH2CH2CHCHCH2CH2CH])(MeCp)* → Ir(MeCp)* + cyclo[CCH2CH2CHCHCH2CH2CH]*", "note": "Its top isn't a converged saddle, but is held where a learned potential's was.", "rev-vdW-DF2": [0.08, 1.78, -4.5, -1.2, 1.1], "r²SCAN+rVV10": [0.06, 1.84, -5.1, -1.7, 0.7], "optB88-vdW": [0.09, 1.72, -3.8, -0.7, 1.6], "RPBE": [-0.41, 1.53, -1.9, 0.9, 2.9], "log10_prefactor": 14.4}, {"step": "Ir(MeCp)* → Ir(cyclo[C(CH2)CHCHCHCH])* + H*", "rev-vdW-DF2": [0.12, 0.96, 3.4, 4.9, 6.0], "r²SCAN+rVV10": [0.01, 1.03, 2.7, 4.4, 5.5], "optB88-vdW": [0.18, 0.98, 3.2, 4.8, 5.9], "RPBE": [0.49, 1.1, 1.9, 3.7, 5.0], "bonds_at_the_saddle": "C–H 1.94 Å", "log10_prefactor": 13.4}, {"step": "Ir(cyclo[C(CH2)CHCHCHCH])* → Ir* + cyclo[C(CH2)CHCHCHCH]*", "rev-vdW-DF2": [0.07, 1.01, 1.9, 3.5, 4.7], "r²SCAN+rVV10": [0.05, 1.06, 1.4, 3.1, 4.4], "optB88-vdW": [0.14, 1.14, 0.5, 2.4, 3.8], "RPBE": [0.63, 1.66, -5.0, -2.1, -0.1], "bonds_at_the_saddle": "Ir–C 2.20 Å", "log10_prefactor": 12.5}, {"step": "cyclo[C(CH2)CHCHCHCH]* → cyclo[C(CH)CHCHCHCH]* + H*", "rev-vdW-DF2": [0.59, 1.1, 2.6, 4.4, 5.7], "r²SCAN+rVV10": [0.54, 1.11, 2.6, 4.4, 5.7], "optB88-vdW": [0.68, 1.21, 1.4, 3.4, 4.9], "RPBE": [0.67, 1.19, 1.7, 3.7, 5.1], "bonds_at_the_saddle": "C–H 1.51 Å", "log10_prefactor": 14.1}, {"step": "cyclo[C(CH)CHCHCHCH]* → cyclo[C(C)CHCHCHCH]* + H*", "rev-vdW-DF2": [0.02, 0.63, 7.7, 8.7, 9.4], "r²SCAN+rVV10": [-0.04, 0.61, 8.0, 8.9, 9.6], "optB88-vdW": [0.08, 0.71, 6.9, 8.0, 8.8], "RPBE": [0.07, 0.69, 7.1, 8.2, 9.0], "bonds_at_the_saddle": "C–H 1.49 Å", "log10_prefactor": 14.3}, {"step": "cyclo[C(C)CHCHCHCH]* → cyclo[C(C)CCHCHCH]* + H*", "rev-vdW-DF2": [0.34, 0.98, 4.6, 6.3, 7.4], "r²SCAN+rVV10": [0.34, 1.02, 4.2, 5.9, 7.1], "optB88-vdW": [0.28, 0.96, 4.9, 6.5, 7.6], "RPBE": [0.17, 0.84, 6.1, 7.5, 8.5], "bonds_at_the_saddle": "C–H 1.47 Å", "log10_prefactor": 14.9}, {"step": "cyclo[C(C)CCHCHCH]* → CCHCHCHCC*", "rev-vdW-DF2": [-0.29, 0.95, 4.1, 5.8, 7.0], "r²SCAN+rVV10": [-0.3, 1.03, 3.2, 5.1, 6.4], "optB88-vdW": [-0.37, 0.93, 4.3, 6.0, 7.2], "RPBE": [-0.51, 0.8, 5.7, 7.1, 8.2], "bonds_at_the_saddle": "C–C 1.96 Å", "log10_prefactor": 14.2}, {"step": "CCHCHCHCC* → CCHCHCHC* + C*", "rev-vdW-DF2": [-0.56, 0.9, 4.0, 5.6, 6.7], "r²SCAN+rVV10": [-0.75, 0.92, 3.8, 5.4, 6.6], "optB88-vdW": [-0.4, 1.0, 3.0, 4.8, 6.0], "RPBE": [-0.23, 1.04, 2.5, 4.4, 5.7], "bonds_at_the_saddle": "C–C 1.92 Å", "log10_prefactor": 13.5}, {"step": "CCHCHCHC* → CHCHCHC* + C*", "times": "7/11", "rev-vdW-DF2": [0.59, 1.66, -4.9, -1.9, 0.2], "r²SCAN+rVV10": [0.45, 1.64, -4.8, -1.8, 0.3], "optB88-vdW": [0.71, 1.67, -5.1, -2.1, 0.1], "RPBE": [0.73, 1.72, -5.6, -2.5, -0.3], "bonds_at_the_saddle": "C–C 2.58 Å", "log10_prefactor": 12.6}, {"step": "CH3C(C)C* → CH3CC* + C*", "times": "4/11", "rev-vdW-DF2": [0.09, 1.1, 2.5, 4.4, 5.9], "r²SCAN+rVV10": [-0.06, 1.11, 2.4, 4.4, 5.8], "optB88-vdW": [0.1, 1.1, 2.5, 4.4, 5.9], "RPBE": [0.11, 1.12, 2.3, 4.3, 5.7], "bonds_at_the_saddle": "C–C 2.18 Å", "log10_prefactor": 14.1}, {"step": "CHCHCHC* → CCHCHC* + H*", "times": "7/11", "rev-vdW-DF2": [-0.28, 0.32, 11.0, 11.4, 11.7], "r²SCAN+rVV10": [-0.36, 0.27, 11.6, 11.9, 12.1], "optB88-vdW": [-0.21, 0.43, 9.9, 10.5, 11.0], "RPBE": [-0.22, 0.39, 10.3, 10.8, 11.2], "bonds_at_the_saddle": "C–H 1.46 Å", "log10_prefactor": 14.3}, {"step": "CH3CC* → CH3C* + C*", "times": "4/11", "rev-vdW-DF2": [-0.75, 0.71, 5.7, 6.9, 7.8], "r²SCAN+rVV10": [-0.83, 0.73, 5.4, 6.7, 7.6], "optB88-vdW": [-0.71, 0.77, 5.0, 6.4, 7.3], "RPBE": [-0.67, 0.77, 5.1, 6.4, 7.4], "bonds_at_the_saddle": "C–C 1.92 Å", "log10_prefactor": 13.1}, {"step": "CH3C* → CH2C* + H*", "times": "4/11", "rev-vdW-DF2": [0.2, 0.93, 3.9, 5.5, 6.6], "r²SCAN+rVV10": [0.08, 0.85, 4.8, 6.2, 7.1], "optB88-vdW": [0.26, 1.02, 3.0, 4.7, 5.9], "RPBE": [0.36, 1.09, 2.2, 4.1, 5.4], "bonds_at_the_saddle": "C–H 1.57 Å", "log10_prefactor": 13.6}, {"step": "2 CH2C* → CCH2CH2C*", "times": "2/11", "rev-vdW-DF2": [-0.07, 1.47, -1.2, 1.4, 3.3], "r²SCAN+rVV10": [0.09, 1.73, -4.1, -0.9, 1.3], "optB88-vdW": [-0.09, 1.39, -0.4, 2.1, 3.9], "RPBE": [-0.15, 1.42, -0.7, 1.9, 3.7], "bonds_at_the_saddle": "C–C 2.67 Å", "log10_prefactor": 14.3}, {"step": "CCH2CH2C* → CCH2CHC* + H*", "times": "2/11", "rev-vdW-DF2": [0.28, 0.99, 3.7, 5.4, 6.5], "r²SCAN+rVV10": [0.16, 0.93, 4.4, 5.9, 6.9], "optB88-vdW": [0.35, 1.08, 2.8, 4.6, 5.9], "RPBE": [0.43, 1.15, 2.1, 4.0, 5.3], "bonds_at_the_saddle": "C–H 1.63 Å", "log10_prefactor": 14.1}, {"step": "CCH2CHC* → CCHCHC* + H*", "times": "2/11", "rev-vdW-DF2": [-0.14, 0.8, 5.8, 7.1, 8.0], "r²SCAN+rVV10": [-0.23, 0.75, 6.4, 7.6, 8.4], "optB88-vdW": [-0.08, 0.9, 4.8, 6.2, 7.3], "RPBE": [-0.02, 0.93, 4.5, 6.0, 7.0], "bonds_at_the_saddle": "C–H 1.47 Å", "log10_prefactor": 14.1}, {"step": "CCH2CH2CCCHCHC* + H* → CCH2CH2CCCH2CHC*", "times": "0.8864", "rev-vdW-DF2": [-0.07, 1.02, 2.4, 4.2, 5.5], "r²SCAN+rVV10": [-0.11, 1.1, 1.6, 3.5, 4.9], "optB88-vdW": [-0.02, 1.09, 1.7, 3.6, 5.0], "RPBE": [-0.02, 1.1, 1.6, 3.5, 4.9], "bonds_at_the_saddle": "C–H 1.46 Å", "log10_prefactor": 13.2}, {"step": "CCH2CH2CCCH2CHC* → cyclo[CCCH2CH2CCCH2CH]*", "times": "0.8864", "rev-vdW-DF2": [0.8, 1.83, -6.3, -2.9, -0.5], "r²SCAN+rVV10": [0.93, 1.94, -7.5, -3.9, -1.4], "optB88-vdW": [0.78, 1.85, -6.5, -3.1, -0.7], "RPBE": [0.93, 1.95, -7.6, -4.0, -1.5], "bonds_at_the_saddle": "C–C 1.93 Å", "log10_prefactor": 13.2}, {"step": "cyclo[CCCH2CH2CCCH2CH]* + H* → cyclo[CCCH2CH2CCHCH2CH]*", "times": "0.8864", "rev-vdW-DF2": [0.07, 0.76, 4.8, 6.2, 7.2], "r²SCAN+rVV10": [0.18, 0.8, 4.3, 5.8, 6.8], "optB88-vdW": [0.02, 0.79, 4.5, 5.9, 6.9], "RPBE": [0.04, 0.78, 4.6, 6.1, 7.0], "bonds_at_the_saddle": "C–H 1.39 Å", "log10_prefactor": 12.9}, {"step": "cyclo[CCCH2CH2CCHCH2CH]* + H* → cyclo[CCH2CH2CHCCHCH2CH]*", "times": "0.8864", "rev-vdW-DF2": [0.29, 0.61, 6.3, 7.5, 8.2], "r²SCAN+rVV10": [0.42, 0.63, 6.1, 7.3, 8.1], "optB88-vdW": [0.24, 0.65, 6.0, 7.2, 8.0], "RPBE": [0.27, 0.63, 6.2, 7.4, 8.2], "bonds_at_the_saddle": "C–H 1.46 Å", "log10_prefactor": 12.9}, {"step": "cyclo[CCH2CH2CHCCHCH2CH]* + H* → cyclo[CCH2CH2CHCCH2CH2CH]*", "times": "0.8864", "rev-vdW-DF2": [0.38, 0.71, 5.3, 6.6, 7.6], "r²SCAN+rVV10": [0.43, 0.73, 5.0, 6.4, 7.4], "optB88-vdW": [0.33, 0.74, 5.0, 6.3, 7.3], "RPBE": [0.3, 0.7, 5.3, 6.7, 7.6], "bonds_at_the_saddle": "C–H 1.51 Å", "log10_prefactor": 12.8}, {"step": "cyclo[CCH2CH2CHCCH2CH2CH]* + H* → cyclo[CCH2CH2CHCHCH2CH2CH]*", "times": "0.8864", "rev-vdW-DF2": [0.47, 0.61, 6.0, 7.1, 8.0], "r²SCAN+rVV10": [0.57, 0.63, 5.3, 6.7, 7.7], "optB88-vdW": [0.37, 0.62, 5.8, 7.0, 7.9], "RPBE": [0.28, 0.58, 6.3, 7.4, 8.2], "bonds_at_the_saddle": "C–H 1.40 Å", "log10_prefactor": 12.5}, {"step": "cyclo[CCH2CH2CHCHCH2CH2CH]* + H* → cod*", "times": "1.886", "rev-vdW-DF2": [0.43, 0.55, 6.8, 7.9, 8.6], "r²SCAN+rVV10": [0.46, 0.55, 6.9, 7.9, 8.6], "optB88-vdW": [0.35, 0.6, 6.4, 7.5, 8.3], "RPBE": [0.35, 0.57, 6.6, 7.7, 8.4], "bonds_at_the_saddle": "C–H 1.46 Å", "log10_prefactor": 12.7}, {"step": "cod* → cod(g)", "times": "1.886", "rev-vdW-DF2": [2.07, 2.07, -2.9, 0.9, 3.6], "r²SCAN+rVV10": [2.54, 2.54, -7.9, -3.2, 0.1], "optB88-vdW": [1.95, 1.95, -1.6, 2.0, 4.5], "RPBE": [-0.05, 0.0, 13.0, 13.1, 13.1], "log10_prefactor": 19.2}, {"step": "C* + H* → CH*", "times": "13/11", "rev-vdW-DF2": [-0.47, 0.63, 6.5, 7.6, 8.4], "r²SCAN+rVV10": [-0.37, 0.68, 6.0, 7.2, 8.1], "optB88-vdW": [-0.5, 0.66, 6.2, 7.3, 8.2], "RPBE": [-0.54, 0.62, 6.6, 7.7, 8.5], "bonds_at_the_saddle": "C–H 1.53 Å", "log10_prefactor": 13.2}, {"step": "CH* + C* → CHC*", "times": "13/22", "rev-vdW-DF2": [0.72, 1.44, -2.3, 0.4, 2.3], "r²SCAN+rVV10": [0.79, 1.53, -3.2, -0.4, 1.6], "optB88-vdW": [0.68, 1.41, -2.0, 0.6, 2.5], "RPBE": [0.65, 1.41, -2.0, 0.7, 2.5], "bonds_at_the_saddle": "C–C 2.29 Å", "log10_prefactor": 13.0}, {"step": "CHC* + CH* → CHCHC*", "times": "13/22", "rev-vdW-DF2": [0.0, 1.27, -0.5, 1.8, 3.4], "r²SCAN+rVV10": [0.08, 1.4, -1.9, 0.7, 2.5], "optB88-vdW": [-0.05, 1.25, -0.3, 2.0, 3.6], "RPBE": [-0.01, 1.27, -0.6, 1.8, 3.4], "bonds_at_the_saddle": "C–C 2.00 Å", "log10_prefactor": 13.0}, {"step": "CHCHC* + C* → CCHCHC*", "times": "13/22", "rev-vdW-DF2": [-0.53, 1.12, 1.2, 3.2, 4.7], "r²SCAN+rVV10": [-0.42, 1.27, -0.4, 1.9, 3.6], "optB88-vdW": [-0.54, 1.12, 1.2, 3.3, 4.7], "RPBE": [-0.57, 1.12, 1.2, 3.3, 4.7], "bonds_at_the_saddle": "C–C 2.13 Å", "log10_prefactor": 13.1}, {"step": "Ir* → Ir(s)", "reaction_energy_eV": {"rev-vdW-DF2": -1.83, "r²SCAN+rVV10": -1.93, "optB88-vdW": -1.73, "RPBE": -1.72}}]}, {"dose": "(CH3)3CNH2", "sum": "4/11 (CH3)3CNH2(g) + 4/11 CCHCHCHC* + 31/22 CCHCHC* → 0.8864 CCH2CH2CCCHCHC* + 4/11 CH3C(C)C* + 4/11 HCN(g) + 25/22 H*", "steps": [{"step": "(CH3)3CNH2(g) → (CH3)3CNH2*", "times": "4/11", "rev-vdW-DF2": [-1.57, 0.0, 5.0, 4.9, 4.9], "r²SCAN+rVV10": [-1.83, 0.0, 5.0, 4.9, 4.9], "optB88-vdW": [-1.62, 0.0, 5.0, 4.9, 4.9], "RPBE": [-0.43, 0.0, 4.1, 3.5, 3.2]}, {"step": "(CH3)3CNH2* → CH3C(CH2)(CH3)NH2* + H*", "times": "4/11", "rev-vdW-DF2": [-0.23, 0.63, 7.0, 8.0, 8.7], "r²SCAN+rVV10": [-0.35, 0.56, 7.8, 8.6, 9.2], "optB88-vdW": [-0.16, 0.75, 5.7, 6.9, 7.8], "RPBE": [0.06, 0.9, 4.2, 5.7, 6.7], "bonds_at_the_saddle": "C–H 1.48 Å", "log10_prefactor": 13.5}, {"step": "CH3C(CH2)(CH3)NH2* → CH3C(CH)(CH3)NH2* + H*", "times": "4/11", "rev-vdW-DF2": [-0.25, 0.37, 10.0, 10.5, 10.9], "r²SCAN+rVV10": [-0.32, 10.6, 11.0, 11.3], "optB88-vdW": [-0.17, 0.47, 8.9, 9.6, 10.1], "RPBE": [-0.16, 0.46, 8.9, 9.7, 10.2], "bonds_at_the_saddle": "C–H 1.47 Å", "log10_prefactor": 13.7}, {"step": "CH3C(CH)(CH3)NH2* → CH3C(C)(CH3)NH2* + H*", "times": "4/11", "rev-vdW-DF2": [-0.16, 0.48, 9.4, 10.1, 10.6], "r²SCAN+rVV10": [-0.24, 0.44, 9.9, 10.5, 11.0], "optB88-vdW": [-0.09, 0.55, 8.7, 9.5, 10.1], "RPBE": [-0.1, 0.55, 8.7, 9.5, 10.1], "bonds_at_the_saddle": "C–H 1.50 Å", "log10_prefactor": 14.3}, {"step": "CH3C(C)(CH3)NH2* → CH3C(C)CH3* + NH2*", "times": "4/11", "rev-vdW-DF2": [-0.23, 0.98, 5.4, 7.0, 8.2], "r²SCAN+rVV10": [-0.32, 1.09, 4.2, 6.0, 7.4], "optB88-vdW": [-0.21, 0.89, 6.3, 7.8, 8.9], "RPBE": [-0.14, 0.89, 6.3, 7.8, 8.9], "bonds_at_the_saddle": "C–N 2.55 Å", "log10_prefactor": 15.6}, {"step": "CCHCHCHC* → CHCHCHC* + C*", "times": "4/11", "values": "as above"}, {"step": "CH3C(C)CH3* → CH3C(C)CH2* + H*", "times": "4/11", "rev-vdW-DF2": [-0.01, 0.75, 5.8, 7.0, 7.9], "r²SCAN+rVV10": [-0.07, 0.71, 6.2, 7.3, 8.1], "optB88-vdW": [0.05, 0.85, 4.7, 6.1, 7.1], "RPBE": [0.14, 0.89, 4.3, 5.7, 6.8], "bonds_at_the_saddle": "C–H 1.47 Å", "log10_prefactor": 13.6}, {"step": "CH3C(C)CH2* → CH3C(C)CH* + H*", "times": "4/11", "rev-vdW-DF2": [0.07, 0.68, 7.1, 8.2, 9.0], "r²SCAN+rVV10": [-0.04, 0.6, 7.9, 8.9, 9.5], "optB88-vdW": [0.15, 0.79, 5.9, 7.2, 8.1], "RPBE": [0.13, 0.74, 6.5, 7.7, 8.5], "bonds_at_the_saddle": "C–H 1.46 Å", "log10_prefactor": 14.2}, {"step": "CH3C(C)CH* → CH3C(C)C* + H*", "times": "4/11", "rev-vdW-DF2": [0.35, 0.85, 5.3, 6.7, 7.7], "r²SCAN+rVV10": [0.83, 5.5, 6.9, 7.8], "optB88-vdW": [0.4, 0.94, 4.4, 5.9, 7.0], "RPBE": [0.4, 0.92, 4.6, 6.1, 7.1], "bonds_at_the_saddle": "C–H 1.54 Å", "log10_prefactor": 14.2}, {"step": "CHCHCHC* → CCHCHC* + H*", "times": "4/11", "values": "as above"}, {"step": "NH2* → NH* + H*", "times": "4/11", "rev-vdW-DF2": [-0.21, 1.04, 3.8, 5.5, 6.6], "r²SCAN+rVV10": [-0.25, 1.05, 3.7, 5.4, 6.6], "optB88-vdW": [-0.19, 1.1, 3.2, 5.0, 6.2], "RPBE": [-0.15, 1.13, 2.9, 4.7, 6.0], "bonds_at_the_saddle": "N–H 1.36 Å", "log10_prefactor": 14.6}, {"step": "NH* → H* + N*", "times": "4/11", "rev-vdW-DF2": [0.21, 1.19, 2.1, 4.1, 5.5], "r²SCAN+rVV10": [0.14, 1.21, 2.0, 4.0, 5.4], "optB88-vdW": [0.23, 1.24, 1.6, 3.7, 5.1], "RPBE": [0.23, 1.2, 2.1, 4.1, 5.5], "bonds_at_the_saddle": "N–H 1.41 Å", "log10_prefactor": 14.6}, {"step": "CCHCHC* + H* → CCH2CHC*", "times": "0.8864", "rev-vdW-DF2": [0.14, 0.94, 3.0, 4.7, 5.9], "r²SCAN+rVV10": [0.23, 0.98, 2.5, 4.3, 5.5], "optB88-vdW": [0.08, 0.98, 2.5, 4.3, 5.6], "RPBE": [0.02, 0.95, 2.8, 4.6, 5.8], "bonds_at_the_saddle": "C–H 1.47 Å", "log10_prefactor": 12.9}, {"step": "CCH2CHC* + H* → CCH2CH2C*", "times": "0.8864", "rev-vdW-DF2": [-0.28, 0.71, 5.5, 6.8, 7.7], "r²SCAN+rVV10": [-0.16, 0.78, 4.9, 6.3, 7.2], "optB88-vdW": [-0.35, 0.73, 5.4, 6.7, 7.6], "RPBE": [-0.43, 0.72, 5.5, 6.8, 7.7], "bonds_at_the_saddle": "C–H 1.63 Å", "log10_prefactor": 13.1}, {"step": "CCH2CH2C* + CCHCHC* → CCH2CH2CCCHCHC*", "times": "0.8864", "rev-vdW-DF2": [0.35, 1.89, -6.7, -3.2, -0.7], "r²SCAN+rVV10": [0.51, 2.12, -9.2, -5.3, -2.5], "optB88-vdW": [0.17, 1.77, -5.5, -2.2, 0.1], "RPBE": [0.23, 1.82, -6.0, -2.6, -0.3], "bonds_at_the_saddle": "C–C 1.94 Å", "log10_prefactor": 13.4}, {"step": "C* + H* → CH*", "times": "4/11", "values": "as above"}, {"step": "CH* + N* → HCN*", "times": "4/11", "rev-vdW-DF2": [0.89, 1.75, -5.2, -1.9, 0.4], "r²SCAN+rVV10": [0.99, 1.85, -6.3, -2.8, -0.4], "optB88-vdW": [0.82, 1.75, -5.2, -2.0, 0.3], "RPBE": [0.8, 1.7, -4.7, -1.5, 0.7], "bonds_at_the_saddle": "C–N 1.71 Å", "log10_prefactor": 13.5}, {"step": "HCN* → HCN(g)", "times": "4/11", "rev-vdW-DF2": [1.42, 1.42, 2.4, 5.0, 6.7], "r²SCAN+rVV10": [1.67, 1.67, -0.2, 2.8, 4.9], "optB88-vdW": [1.27, 1.27, 3.9, 6.2, 7.8], "RPBE": [0.67, 0.67, 10.3, 11.5, 12.3], "log10_prefactor": 17.4}]}]}, "competing_reactions": {"fastest_steps_of_each_reactant_and_ligand": {"Ir(MeCp)(cod)*": [{"step": "Ir(MeCp)(cod)* → Ir(cyclo[CCH2CH2CHCHCH2CH2CH])(MeCp)* + H*", "values": "as above"}, {"step": "Ir(MeCp)(cod)* → Ir(cyclo[C(CH2)CHCHCHCH])(cod)* + H*", "rev-vdW-DF2": [-2.85, 0.61, 6.8, 7.9, 8.7], "r²SCAN+rVV10": [-3.22, 0.57, 7.2, 8.2, 8.9], "optB88-vdW": [-2.68, 0.7, 5.8, 7.1, 8.0], "RPBE": [-1.47, 0.61, 6.7, 7.9, 8.6], "bonds_at_the_saddle": "C–H 1.43 Å", "log10_prefactor": 13.2}, {"step": "Ir(MeCp)(cod)* → Ir(MeCp)(cod)(g)", "rev-vdW-DF2": [1.29, 1.29, 4.1, 6.5, 8.2], "r²SCAN+rVV10": [1.65, 1.65, 0.3, 3.4, 5.6], "optB88-vdW": [1.37, 1.37, 3.3, 5.9, 7.6], "RPBE": [-0.44, 0.0, 13.0, 13.1, 13.1], "log10_prefactor": 17.9}], "(CH3)3CNH2*": [{"step": "(CH3)3CNH2* → CH3C(CH2)(CH3)NH2* + H*", "values": "as above"}, {"step": "(CH3)3CNH2* → (CH3)3CNH2(g)", "rev-vdW-DF2": [1.57, 1.57, 1.7, 4.4, 6.3], "r²SCAN+rVV10": [1.83, 1.83, -1.1, 2.1, 4.4], "optB88-vdW": [1.62, 1.62, 1.2, 4.0, 6.0], "RPBE": [0.43, 0.43, 13.0, 13.1, 13.1], "log10_prefactor": 18.2}], "(MeCp)*": [{"step": "(MeCp)* → cyclo[C(CH2)CHCHCHCH]* + H*", "rev-vdW-DF2": [-0.49, 0.51, 9.1, 9.9, 10.4], "r²SCAN+rVV10": [-0.62, 0.43, 9.9, 10.5, 11.0], "optB88-vdW": [-0.43, 0.61, 8.0, 9.0, 9.6], "RPBE": [-0.32, 0.66, 7.5, 8.5, 9.3], "bonds_at_the_saddle": "C–H 1.38 Å", "log10_prefactor": 14.3}], "cod*": [{"step": "cod* → cyclo[CCH2CH2CHCHCH2CH2CH]* + H*", "rev-vdW-DF2": [-0.43, 0.13, 12.6, 12.6, 12.6], "r²SCAN+rVV10": [-0.46, 0.09, 13.0, 12.9, 12.9], "optB88-vdW": [-0.35, 0.25, 11.3, 11.5, 11.7], "RPBE": [-0.35, 0.22, 11.5, 11.8, 11.9], "bonds_at_the_saddle": "C–H 1.46 Å", "log10_prefactor": 13.7}, {"step": "cod* → cod(g)", "values": "as above"}]}, "the_precursor_alone": {"about": "One dose and purge of the precursor on the clean face at 400 °C, in rev-vdW-DF2's simulation.", "gases_given_off_less_taken_up_per_nm2": {"H2(g)": 7.5, "Ir(MeCp)(cod)(g)": -1.3, "cyclo[C(CH2)CHCHCHCH](g)": 0.049}, "left_on_each_nm2": {"CCHCHC*": 2.9, "CCHCHCHC*": 1.3}, "one_of_its_routes": "Ir(MeCp)(cod)(g) → Ir(s) + CCHCHCHC* + 9/4 CCHCHC* + 23/4 H2(g)", "steps": [{"step": "Ir(MeCp)(cod)(g) → Ir(MeCp)(cod)*", "values": "as above"}, {"step": "Ir(MeCp)(cod)* → Ir(cyclo[CCH2CH2CHCHCH2CH2CH])(MeCp)* + H*", "values": "as above"}, {"step": "Ir(cyclo[CCH2CH2CHCHCH2CH2CH])(MeCp)* → Ir(MeCp)* + cyclo[CCH2CH2CHCHCH2CH2CH]*", "values": "as above"}, {"step": "cyclo[CCH2CH2CHCHCH2CH2CH]* → cyclo[CCH2CH2CHCCH2CH2CH]* + H*", "rev-vdW-DF2": [-0.47, 0.14, 12.6, 12.7, 12.7], "r²SCAN+rVV10": [-0.57, 0.07, 13.0, 13.1, 13.1], "optB88-vdW": [-0.37, 0.25, 11.4, 11.7, 11.8], "RPBE": [-0.28, 0.3, 10.9, 11.2, 11.5], "bonds_at_the_saddle": "C–H 1.40 Å", "log10_prefactor": 13.9}, {"step": "cyclo[CCH2CH2CHCCH2CH2CH]* → cyclo[CCH2CH2CHCCHCH2CH]* + H*", "rev-vdW-DF2": [-0.38, 0.32, 10.5, 11.0, 11.3], "r²SCAN+rVV10": [-0.43, 0.3, 10.7, 11.1, 11.4], "optB88-vdW": [-0.33, 0.41, 9.6, 10.2, 10.7], "RPBE": [-0.3, 0.4, 9.7, 10.3, 10.7], "bonds_at_the_saddle": "C–H 1.51 Å", "log10_prefactor": 13.8}, {"step": "cyclo[CCH2CH2CHCCHCH2CH]* → cyclo[CCCH2CH2CCHCH2CH]* + H*", "rev-vdW-DF2": [-0.29, 0.32, 10.6, 11.1, 11.4], "r²SCAN+rVV10": [-0.42, 0.21, 11.7, 12.0, 12.2], "optB88-vdW": [-0.24, 0.41, 9.7, 10.3, 10.8], "RPBE": [-0.27, 0.36, 10.2, 10.8, 11.2], "bonds_at_the_saddle": "C–H 1.46 Å", "log10_prefactor": 13.9}, {"step": "cyclo[CCCH2CH2CCHCH2CH]* → cyclo[CCCH2CH2CCCH2CH]* + H*", "rev-vdW-DF2": [-0.07, 0.69, 6.9, 8.0, 8.8], "r²SCAN+rVV10": [-0.18, 0.62, 7.6, 8.6, 9.3], "optB88-vdW": [-0.02, 0.77, 6.0, 7.3, 8.2], "RPBE": [-0.04, 0.74, 6.3, 7.5, 8.4], "bonds_at_the_saddle": "C–H 1.39 Å", "log10_prefactor": 14.0}, {"step": "cyclo[CCCH2CH2CCCH2CH]* → CCH2CH2CCCH2CHC*", "rev-vdW-DF2": [-0.8, 1.03, 2.8, 4.6, 5.9], "r²SCAN+rVV10": [-0.93, 1.01, 2.9, 4.7, 6.0], "optB88-vdW": [-0.78, 1.07, 2.3, 4.3, 5.6], "RPBE": [-0.93, 1.03, 2.8, 4.6, 5.9], "bonds_at_the_saddle": "C–C 1.93 Å", "log10_prefactor": 13.6}, {"step": "CCH2CH2CCCH2CHC* → CCH2CH2CCCHCHC* + H*", "rev-vdW-DF2": [0.07, 1.09, 3.6, 5.4, 6.6], "r²SCAN+rVV10": [0.11, 1.2, 2.4, 4.3, 5.7], "optB88-vdW": [0.02, 1.11, 3.4, 5.1, 6.4], "RPBE": [0.02, 1.12, 3.2, 5.0, 6.3], "bonds_at_the_saddle": "C–H 1.46 Å", "log10_prefactor": 14.9}, {"step": "CCH2CH2CCCHCHC* → CCH2CH2C* + CCHCHC*", "rev-vdW-DF2": [-0.35, 1.54, -2.4, 0.3, 2.3], "r²SCAN+rVV10": [-0.51, 1.61, -3.2, -0.3, 1.7], "optB88-vdW": [-0.17, 1.6, -3.1, -0.3, 1.8], "RPBE": [-0.23, 1.59, -3.0, -0.1, 1.9], "bonds_at_the_saddle": "C–C 1.94 Å", "log10_prefactor": 13.9}, {"step": "Ir(MeCp)* → Ir(cyclo[C(CH2)CHCHCHCH])* + H*", "values": "as above"}, {"step": "Ir(cyclo[C(CH2)CHCHCHCH])* → Ir* + cyclo[C(CH2)CHCHCHCH]*", "values": "as above"}, {"step": "cyclo[C(CH2)CHCHCHCH]* → cyclo[C(CH)CHCHCHCH]* + H*", "values": "as above"}, {"step": "cyclo[C(CH)CHCHCHCH]* → cyclo[C(C)CHCHCHCH]* + H*", "values": "as above"}, {"step": "cyclo[C(C)CHCHCHCH]* → cyclo[C(C)CCHCHCH]* + H*", "values": "as above"}, {"step": "cyclo[C(C)CCHCHCH]* → CCHCHCHCC*", "values": "as above"}, {"step": "CCHCHCHCC* → CCHCHCHC* + C*", "values": "as above"}, {"step": "CCH2CH2C* → CCH2CHC* + H*", "values": "as above"}, {"step": "CCH2CHC* → CCHCHC* + H*", "values": "as above"}, {"step": "C* + H* → CH*", "times": "1/2", "values": "as above"}, {"step": "CH* + C* → CHC*", "times": "1/4", "values": "as above"}, {"step": "CHC* + CH* → CHCHC*", "times": "1/4", "values": "as above"}, {"step": "CHCHC* + C* → CCHCHC*", "times": "1/4", "values": "as above"}, {"step": "2 H* → H2*", "times": "23/4", "rev-vdW-DF2": [0.96, 1.01, 4.0, 6.0, 7.3], "r²SCAN+rVV10": [1.18, 1.19, 2.2, 4.4, 6.0], "optB88-vdW": [0.88, 0.95, 4.7, 6.5, 7.8], "RPBE": [0.77, 0.93, 4.9, 6.7, 7.9], "bonds_at_the_saddle": "H–H 0.76 Å", "log10_prefactor": 14.9}, {"step": "H2* → H2(g)", "times": "23/4", "rev-vdW-DF2": [0.05, 0.05, 11.1, 11.0, 11.0], "r²SCAN+rVV10": [0.06, 0.06, 11.0, 10.9, 10.9], "optB88-vdW": [0.06, 0.06, 11.0, 10.9, 10.9], "RPBE": [-0.02, 0.0, 11.8, 11.6, 11.5], "log10_prefactor": 11.4}, {"step": "Ir* → Ir(s)", "values": "as above"}]}, "by_thermodynamics": {"about": "Each reactant's most favourable overall reaction by itself or with the film, whatever its rate, among the calculated solids and this network's gases, by rev-vdW-DF2's free energy at 300 °C.", "Ir(MeCp)(cod)": {"reaction": "Ir(MeCp)(cod)(g) → Ir(s) + 37/4 C(s) + 19/4 CH4(g)", "electronic energy, and free energy at 200, 300 and 400 °C with each gas at 1 bar, in eV": {"rev-vdW-DF2": [-5.68, -8.34, -8.84, -9.31], "r²SCAN+rVV10": [-5.86, -8.53, -9.02, -9.5], "optB88-vdW": [-5.87, -8.53, -9.03, -9.5], "RPBE": [-5.0, -7.67, -8.16, -8.64]}, "agreement": "The functionals agree on the sign at 300 °C, where they differ by up to 0.87 eV, or 10% of its mean size."}, "(CH3)3CNH2": {"reaction": "(CH3)3CNH2(g) → 5/4 C(s) + 1/2 N2(g) + 11/4 CH4(g)", "electronic energy, and free energy at 200, 300 and 400 °C with each gas at 1 bar, in eV": {"rev-vdW-DF2": [-0.53, -2.19, -2.48, -2.77], "r²SCAN+rVV10": [-0.49, -2.15, -2.44, -2.73], "optB88-vdW": [-0.62, -2.29, -2.58, -2.87], "RPBE": [-0.92, -2.58, -2.88, -3.17]}, "agreement": "The functionals agree on the sign at 300 °C, where they differ by up to 0.44 eV, or 17% of its mean size."}}, "decomposition_in_the_gas": {"method": "Single points in Gaussian bases in our DFT code, on PBE0-D3(BJ) structures, for the single steps that a search with the learned potential OrbMol-v2 found likeliest. Saddles have transition-state theory's rates, and bonds that break without one a ceiling, from rejoining at every collision. The rates are for 10 Pa of the vapour in 100 Pa of N2, and are forward ones alone, so less is lost where the products rejoin. Surfaces, chains and routes of several steps aren't counted, and can be far faster. Against 5 measured rates of silanes' and aluminium alkyls' eliminations at high pressure, the rates were off by a mean factor of 18.1 in ωB97M-V, 19.8 in PBE0-D3(BJ) and 86.0 in r²SCAN-D4. As free-energy barriers, in ωB97M-V, 8 differences between them of over 0.2 eV (0.68 on average) were 29% off, and 100% had the right sign. So ωB97M-V missed our pass mark (tenfold, with differences under 50% off and 85% right in sign). No transition metal's rate was checked, nor the slowing at low pressure. These rates aren't in the simulation.", "Ir(MeCp)(cod)": {"fastest_at_400_°C": "Ir(MeCp)(cod) → Ir(cyclo[CH2CH2CHCHCH2CHCHCH])(MeCp) + H", "doubts": ["A cyclic diene can pass its hydrogens to the metal and on to another ligand, or lose them as H2, in several steps, which the total lacks."], "log10 of a ceiling on the calculated channels' forward rate per second at 200, 300 and 400 °C": {"ωB97M-V": [-23.8, -17.2, -12.4], "PBE0-D3(BJ)": [-21.4, -15.3, -10.9], "r²SCAN-D4": [-20.0, -14.2, -10.0], "ωB97M(2)": [-23.6, -16.8, -12.2]}}, "(CH3)3CNH2": {"fastest_at_400_°C": "(CH3)3CNH2 → CH3C(CH3)NH2 + CH3", "log10 of a ceiling on the calculated channels' forward rate per second at 200, 300 and 400 °C": {"ωB97M-V": [-17.9, -11.6, -7.0], "PBE0-D3(BJ)": [-16.1, -9.9, -5.6], "r²SCAN-D4": [-13.8, -7.9, -3.9], "ωB97M(2)": [-18.6, -12.3, -7.6], "CCSD(T)": [-18.3, -11.8, -7.1]}}}}, "simulated_growth": {"about": "Simulated every 25 °C. Growth is the metal's atoms a nm² in the last cycle, and counts from 0.15. It's unlimited, as in chemical vapour deposition, if it's over 30 or if a dose of the precursor by itself still deposits over a quarter as much after 200 to 1,900 s of it, on the shared steps, which lack any traps or routes that this cycle's add. That deposit may then still be changing, by tenfold or more. What one reactant deposits otherwise is named at about that share, and etching is a net loss of the metal. Such rates assume an endless supply of gas. Self-limited growth needn't be saturated, since the cycle may clear the residues that stop a reactant by itself. A window is where growth is self-limited, the metal's share of the deposit is within 9 at.% of the film's, the precursor doesn't go on depositing with its residues, and no foreign solid is named. One is named only if it's favoured at the end of every dose (in unlimited growth, of the precursor's), among the elements and the incomplete set of compounds, nearly all binary, that were calculated. The face also has to hold over one atom a nm² of each of its foreign elements, even if only in whole ligands, so a solid may be favoured within a window too. Of several, the one that gains most for each of its atoms is named, though another may be more stable. All four functionals put every checked deposition from a halide, a carbonyl or RuO4 too far uphill, by about half of its enthalpy's mean size, so a lack of growth, or etching, may be false even where they agree.", "doubt": "The precursor's carbon has no sink in the model's main runs, so any that stays shuts the face, and limits the growth by assumption. A lack of deposition by the precursor alone, or a window's upper end, is therefore no sign that it's stable. In the other limit, if its carbon can also become graphite with no barrier, which may be too easy, the precursor alone first goes on depositing at 400 °C in rev-vdW-DF2. Only bare C atoms and chains become graphite, so any other fragments can jam the face, and delay that by over 100 K.", "rev-vdW-DF2": {"outcomes": {"50 to 650 °C": "no growth of Ir, with solid C favoured"}, "°C": [100, 150, 200, 250, 300, 350, 400], "Ir in a cycle": [0, 0, 0, 0, 0, 0, 0], "Ir from the precursor alone, with no sink for its carbon": [0, 0, 0, 0.013, 0, 0, 0], "Ir from the precursor alone, if its residues can form solids, and its carbon graphite, with no barrier": [0, 0, 0, 0.013, 0, 0, 0.7], "C left in broken ligands by its first dose": [12, 12, 12, 12, 15, 18, 18], "at_400_°C_where_the_cycles_give_no_growth": {"left_on_each_nm2": {"CCHCHC*": 3.0, "CCHCHCHC*": 1.3}}}, "r²SCAN+rVV10": {"outcomes": {"50 °C": "no growth of Ir", "75 to 650 °C": "no growth of Ir, with solid C favoured"}, "°C": [100, 150, 200, 250, 300, 350, 400], "Ir in a cycle": [0, 0, 0, 0, 0, 0, 0], "Ir from the precursor alone, with no sink for its carbon": [0, 0, 0, 0, 0, 0, 0], "Ir from the precursor alone, if its residues can form solids, and its carbon graphite, with no barrier": [0, 0, 0, 0.005, 0, 0, 0.67], "C left in broken ligands by its first dose": [12, 12, 12, 12, 13, 18, 18], "at_400_°C_where_the_cycles_give_no_growth": {"left_on_each_nm2": {"CCHCHC*": 2.9, "CCHCHCHC*": 1.3}}}, "optB88-vdW": {"outcomes": {"50 to 650 °C": "no growth of Ir, with solid C favoured"}, "°C": [100, 150, 200, 250, 300, 350, 400], "Ir in a cycle": [0, 0, 0, 0, 0, 0, 0], "Ir from the precursor alone, with no sink for its carbon": [0, 0, 0, 0.015, 0, 0, 0], "Ir from the precursor alone, if its residues can form solids, and its carbon graphite, with no barrier": [0, 0, 0, 0.017, 0, 0, 0], "C left in broken ligands by its first dose": [12, 12, 12, 13, 19, 20, 20], "at_400_°C_where_the_cycles_give_no_growth": {"left_on_each_nm2": {"CCHCHC*": 2.3, "CCHCHCHC*": 1.4, "CCH2CH2CCCHCHC*": 0.43}}}, "RPBE": {"outcomes": {"50 to 200 °C": "no growth of Ir", "225 to 650 °C": "no growth of Ir, with solid C favoured"}, "°C": [100, 150, 200, 250, 300, 350, 400], "Ir in a cycle": [0, 0, 0, 0, 0, 0, 0], "Ir from the precursor alone, with no sink for its carbon": [0, 0, 0, 0, 0, 0, 0], "Ir from the precursor alone, if its residues can form solids, and its carbon graphite, with no barrier": [0, 0, 0, 0, 0, 0, 0], "C left in broken ligands by its first dose": [0, 0, 0, 0, 0, 0, 0], "at_400_°C_where_the_cycles_give_no_growth": {"left_on_each_nm2": {"C*": 2.4}, "most_limiting_step": "The face is still slowly filling with C, of which the doses remove less than they bring."}}, "rev-vdW-DF2, if every adsorbate crowds every other": {"50 to 650 °C": "no growth of Ir, with solid C favoured"}}, "one_simulated_cycle": {"about": "Cycle 100 of rev-vdW-DF2's simulation at 400 °C, on each nm². Only the largest amounts are given.", "doses": [{"dose": "Ir(MeCp)(cod)", "gases_given_off_less_taken_up": {}, "left_after_its_purge": {"CCHCHC*": 3.0, "CCHCHCHC*": 1.3}}, {"dose": "(CH3)3CNH2", "gases_given_off_less_taken_up": {}, "left_after_its_purge": {"CCHCHC*": 3.0, "CCHCHCHC*": 1.3}}]}, "simulated_window_up_to_400_°C": {"rev-vdW-DF2": "none", "r²SCAN+rVV10": "none", "optB88-vdW": "none", "RPBE": "none", "agreement": "No functional has one.", "rev-vdW-DF2, if every adsorbate crowds every other": "none"}}